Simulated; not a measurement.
{"title": "A matched pair for the selective deposition of Ru: Ru(tmm)(CO)₃, with AcOH as the inhibitor, on Mo(110) and on SiO₂", "precursor": "Ru(tmm)(CO)₃ [tricarbonyl(trimethylenemethane)ruthenium]", "inhibitor": "AcOH [acetic acid]", "co-reactant": "H₂ [hydrogen]", "series": ["Selective deposition: Ru(tmm)(CO)₃ [tricarbonyl(trimethylenemethane)ruthenium], after AcOH [acetic acid], on two surfaces. The first is each member in turn, and the second is amorphous SiO₂ with 4.1 OH per nm²", "Selective deposition: each precursor, after AcOH [acetic acid], on two surfaces. The first is bare Mo(110), and the second is amorphous SiO₂ with 4.1 OH per nm²", "Selective deposition: Ru(tmm)(CO)₃ [tricarbonyl(trimethylenemethane)ruthenium], after each inhibitor, on two surfaces. The first is bare Mo(110), and the second is amorphous SiO₂ with 4.1 OH per nm²"], "method": "Plane-wave PAW DFT, on periodic slabs. Learned potentials quenched any glass and proposed the poses and paths, and r²SCAN+rVV10 refined the lowest, so it gives the structures, bond lengths and charges. The other functionals' energies are single points on those structures, with hybrids only where the slab has a gap. A lower pose or path may exist, and only a few sorts of first reaction were searched. On a layer those were up to three sorts at what is left of the surface, and one attack on the inhibitor.", "known_errors": "Such calculations failed our test of whether they predict a measured selectivity. A kinetic rule, which we fixed beforehand, turned their energies into a call of growth on one surface, on the other, or with no selectivity. It was right for 22 of 50 published cases (44%), where always saying “no selectivity” is right for 25. Of the 25 selective cases it got 6 and had 3 backwards, and it called 9 of the other 25 selective. Where all the functionals agreed it was right for 19 of 38. On 24 further cases it got 11, as does that same guess. This tests the slabs, the energies and that rule together, and says nothing of any one energy's accuracy. The simpler comparisons of rates that are given here weren't tested themselves, and neither they nor the methods' agreement should be read as a forecast of whether or where a film grows. Each surface is one small, ideal patch, which is taken to stay as it is. A rate is that of the most reactive site that was found, however scarce, so a face with few such sites can seem as reactive as one with many. Steps, grain boundaries, dirt, later reactions, the precursor's decomposition in the gas and the growth of nuclei are left out, so a ratio of first steps' rates isn't a film's selectivity. This method's transition states missed our check against measurements: r²SCAN+rVV10 put 18 of 19, mostly of small molecules on silicon and metals, lower against the gas than experiments do, and was off by 0.38 eV on average (76% of their mean size, or 3.7 decades in a rate at 250 °C), and rev-vdW-DF2 by 0.30 eV (59%). A second check judged r²SCAN+rVV10's mean errors by pass marks that we fixed beforehand. Its measurements are mostly of small molecules, and its desorptions mostly of weakly bound ones, near 200 K. The 55 free-energy barriers to desorption from metals were 22% off, mostly too high, which passes, but is no better than guessing one value for all (rev-vdW-DF2 was 30% off, mostly too low, and misses). Without Au and Ag r²SCAN+rVV10's error is 32%, which would miss. The 31 on bare oxides and graphite were 18% off, which passes (rev-vdW-DF2 was 29% off, and misses). The 20 prefactors of desorption were 1.5 decades off, mostly too high, which only just passes, but is no better than guessing one value for all. The 16 free-energy barriers to a first reaction on metals were 26% off, mostly too low, which misses (rev-vdW-DF2 was 26% off, mostly too low, and misses). The 14 free-energy barriers to a layer's decomposition on metals were 51% off, mostly too high, which misses, and is no better than guessing one value for all (rev-vdW-DF2 was 50% off, and misses). The worst was four times too high, in a perfect layer that left its fragments no free site, and 3 more layers gave no value. The 10 chances that a precursor reacts at a collision were 4.2 decades off, too high in 8, which misses, and is no better than guessing one value for all (rev-vdW-DF2 was 4.0 decades off, too high in 8, and misses). About half of those references are our estimates from the dose that saturates a face, whereas the calculation is for its best site. The 12 chances that H₂ or CH₄ reacts at a collision with a metal were 1.6 decades off, too high in 12, which passes (rev-vdW-DF2 was 1.0 decades off, too high in 10, and passes). The 43 full layers' densities were 27% off, which misses. On metals the outcome was right for 42 of 43 molecules that react on heating, and 18 of 27 that leave whole, which misses. Another 5 of its slowest cases hadn't ended. No rate was checked for a precursor of Mo, Ru or Hf, on a native oxide, or for any precursor on a layer. The SiO₂ slab isn't in its lowest form. The values here count from the slab as it was prepared, unless they say otherwise.", "definitions": "Energies are electronic ones, in eV, with no zero-point term. A binding energy, a top and a reaction energy count from the surface and the molecule apart, and are negative where they lie lower. A reaction's top is its highest saddle, or what stands in for one, and its products may lie higher still. Its barrier is that top above the whole molecule's bound state, as it's given. No barrier was searched between that state and the gas or a path's start, so the desorption barrier is taken as the binding's size. A reaction's values are those of the site where its path was followed, and its product may lie lower at another. A table of the fastest reaction's rates takes each method's own fastest at each temperature. But on a layer each reaction's way in from the gas was followed too, and gives the top where it's the harder step. A layer's loss counts from the intact layer, with any co-reactant apart. It's that of one of the better-held molecules, so a weaker one may go sooner, and the last ones later. A method that has no value for it is given r²SCAN+rVV10's in the fates. Those and the uptakes are a freshly dosed layer's, before any co-reactant. A star marks what is bound to the surface, and ·H a molecule or ligand that has taken up a hydrogen.", "rates": {"about": "Rates are by transition-state theory, from each named method's energies on r²SCAN+rVV10's structures, with a value for each temperature. The spread is the range of the methods' logarithms. rev-vdW-DF2 and optB88-vdW are close kin, so their agreement shows little. Gases are ideal, with their translation, rigid rotation, symmetry number and spin. Calculated vibrations are r²SCAN+rVV10's harmonic ones, of the whole molecule and of the surface's light atoms that it engages. A small imaginary one counts as real, and any under 50 cm⁻¹ is raised to that. Estimated vibrations come from a rule of ours, which turns a gas's rigid motions into soft vibrations and is fitted to calculated ones, so their prefactors are only typical ones. On 919 calculated states, most of them outside that fit, it misses the free energy's thermal part by 12% on average (about 13-fold in a rate at 280 °C), and by far more with bulky ligands, so it's shifted to match a like calculated state where there is one. For a bulky precursor that is bonded or reacting on an insulator's layer, that shift instead comes from fits of ours to how tightly its structure is held, made on about 4,000 calculated states. With each face left out in turn, they miss those states' thermal part by 5% on average (about threefold in a rate at 250 °C). They're less sure in the most crowded states, and at a top that is no saddle. On a conductor's layer the same fits are used, and are less sure, since they were made on insulators. They're corrected there by half of their mean miss on the clean face, for that precursor or else for others. Every site is taken to cover 0.2 nm², to match the calculated one, to ignore its neighbours and to trap each molecule that strikes it while it's empty. Desorption follows from that by detailed balance. “At once” marks a constant over kT/h, about 10¹³ s⁻¹, where this theory fails and no spread is given. A reaction's rate is how fast an unreacted site is converted for good, if that were its only reaction. A product can fall back until its by-product leaves, or until a further step uses it up, which is assumed to take a second. Only the time that a site spends unreacted is counted, so a rate can exceed that step's. A layer's group that leaves as a molecule counts as lost only once it's in the gas. An H atom that splits off an arriving molecule on a metal is assumed not to return. The rate includes the wait for a molecule, so it can't exceed the collisions, and methods that all reach that limit may still differ on the barrier. Tunnelling, other conformers and a weakly bound molecule's free gliding are left out, so the spread isn't the whole error. These are single steps on an ideal face, and not rates of growth.", "celsius": [150, 250, 350], "pressures_Pa": {"precursor": 10, "inhibitor": 100, "co-reactant": 100}}, "surfaces": {"Mo(110)": {"is": "bare Mo(110)", "work_function_eV": {"r²SCAN+rVV10": 4.74}}, "SiO₂": {"is": "amorphous SiO₂ with 4.1 OH per nm²", "note": "This is one patch of 1.5 nm² of one glass, whose sites differ from each other and from other patches'. It has strained small rings, and hollows about 5 Å deep.", "its_form_here": "These are the values of another form of the surface, 0.02 eV below the prepared one in r²SCAN+rVV10, to which it relaxed once a molecule was taken off.", "slab's_band_edges_from_the_vacuum_eV": {"r²SCAN+rVV10": {"highest_filled": -7.92, "lowest_empty": -1.73}, "HSE06-D3(BJ)": {"highest_filled": -8.86, "lowest_empty": -1.55}}}}, "precursor_on_the_clean_surfaces": {"Mo(110)": {"cell": "1.12 nm², 64 atoms before the gas, 3×3 k-points and 540 eV", "doubts": ["Some of these results are doubtful; see the notes after them."], "whole_molecule": {"held_by": "4 bonds between its Ru and the face's Mo, 12 bonds between its C and the face's Mo and 3 bonds between its O and the face's Mo", "shortest_distances_Å": {"its Ru to the face's Mo": 2.58, "its C to the face's Mo": 2.08, "its O to the face's Mo": 2.05}, "its_most_stretched_bond": "Ru–C, by 74%", "bader_charge_of_the_bound_molecule_e": -3.07, "binding_energy_eV": {"r²SCAN+rVV10": -5.73, "rev-vdW-DF2": -5.14, "optB88-vdW": -4.86, "spread": "0.87 eV (15%)"}, "vibrations": "calculated", "desorption": {"log10_prefactor_per_second_at_250_C": 20.3, "log10_rate_constant_per_second": {"r²SCAN+rVV10": [-49.7, -36.3, -27.3], "rev-vdW-DF2": [-42.7, -30.7, -22.5], "optB88-vdW": [-39.4, -27.9, -20.2], "spread": [10.3, 8.4, 7.1]}}}, "fastest_reaction_by_r²SCAN+rVV10_at_250_C": {"equation": "Ru(tmm)(CO)₃ → C₇H₅O₃Ru* + H*, by C–H scission", "sort": "scission of one of its C–H bonds", "lengths_at_its_top_Å": {"C–H, parting": 1.61}, "bader_charge_of_the_gas's_atoms_at_its_end_e": -3.65, "reaction_energy_eV": {"r²SCAN+rVV10": -6.09, "rev-vdW-DF2": -5.43, "optB88-vdW": -5.11, "spread": "0.98 eV (16%)"}, "vibrations": "calculated and estimated", "log10_prefactor_per_second_at_250_C": 13.3}, "other_reactions": [{"equation": "Ru(tmm)(CO)₃ → Ru(tmm)(CO)₂* + CO*", "doubts": ["Some of these results are doubtful; see the notes after them."], "r²SCAN+rVV10": {"reaction_energy_eV": -5.9}, "notes_on_the_results": {"doubts": ["At 250 °C its product mostly falls back.", "Another proposed path, which might be lower, came to nothing in DFT.", "Its reaction energy is that of a lower form of the product, to which no way was calculated."]}}], "notes_on_the_results": {"doubts": ["The bound molecule has a bond far longer than in the gas (Ru–C, by 74%), so it's only loosely called whole. Its binding, and the barriers that count from it, are those of a molecule that has already opened or partly come apart."]}}, "SiO₂": {"cell": "1.45 nm², 101 atoms before the gas, 1×1 k-points and 540 eV", "whole_molecule": {"held_by": "1 hydrogen bond between its O and the face's H", "shortest_distances_Å": {"its O to the face's H": 2.04}, "bader_charge_of_the_bound_molecule_e": 0.04, "binding_energy_eV": {"r²SCAN+rVV10": -0.86, "rev-vdW-DF2": -0.73, "optB88-vdW": -1.06, "HSE06-D3(BJ)": -0.93, "ωB97M-V": -0.89, "spread": "0.33 eV (38%)"}, "vibrations": "calculated", "desorption": {"log10_prefactor_per_second_at_250_C": 17.6, "log10_rate_constant_per_second": {"r²SCAN+rVV10": [8.8, 10.5, 11.6], "rev-vdW-DF2": [10.3, 12.7], "optB88-vdW": [6.3, 8.5, 9.9], "HSE06-D3(BJ)": [7.9, 9.8, 11.0], "ωB97M-V": [8.4, 10.2, 11.4]}}}, "fastest_reaction_by_r²SCAN+rVV10_at_250_C": {"equation": "O–H* + Ru(tmm)(CO)₃ → O–Ru(CO)₃(tmm·H)*", "doubts": ["Some of these results are doubtful; see the notes after them."], "sort": "addition of the face's O–H to its tmm ligand and its Ru", "lengths_at_its_top_Å": {"O–H, parting": 1.51, "H–C, forming": 1.3, "Ru–O, forming": 3.41}, "bader_charge_of_the_gas's_atoms_at_its_end_e": 0.73, "reaction_energy_eV": {"r²SCAN+rVV10": -1.23, "rev-vdW-DF2": -1.05, "optB88-vdW": -1.39, "HSE06-D3(BJ)": -1.19, "ωB97M-V": -1.33, "spread": "0.34 eV (28%)"}, "vibrations": "calculated", "log10_prefactor_per_second_at_250_C": 12.0, "notes_on_the_results": {"doubts": ["By r²SCAN+rVV10 at 250 °C its product mostly falls back, so its rate rests on the assumed further step, and would be higher if that is quicker.", "Its reaction energy is that of a lower form of the product, to which no way was calculated."]}}, "other_reactions": [{"equation": "Ru(tmm)(CO)₃ → Ru(tmm)(CO)₂* + CO", "doubts": ["Some of these results are doubtful; see the notes after them."], "r²SCAN+rVV10": {"reaction_energy_with_the_by_product_in_the_gas_eV": 0.93}, "notes_on_the_results": {"doubts": ["Its saddle is very loose, or another motion's."]}}]}}, "inhibitor_on_the_clean_surfaces": {"Mo(110)": {"cell": "1.12 nm², 64 atoms before the gas, 3×3 k-points and 540 eV", "doubts": ["Some of these results are doubtful; see the notes after them."], "whole_molecule": {"held_by": "1 bond between its C and the face's Mo and 4 bonds between its O and the face's Mo", "shortest_distances_Å": {"its C to the face's Mo": 2.16, "its O to the face's Mo": 2.13}, "its_most_stretched_bond": "C–O, by 20%", "bader_charge_of_the_bound_molecule_e": -1.01, "binding_energy_eV": {"r²SCAN+rVV10": -1.94, "rev-vdW-DF2": -1.69, "optB88-vdW": -1.72, "spread": "0.25 eV (13%)"}, "vibrations": "calculated", "desorption": {"log10_prefactor_per_second_at_250_C": 18.7, "log10_rate_constant_per_second": {"r²SCAN+rVV10": [-4.0, 0.3, 3.3], "rev-vdW-DF2": [-1.0, 2.8, 5.3], "optB88-vdW": [-1.4, 2.5, 5.1], "spread": [3.0, 2.5, 2.0]}}}, "fastest_reaction_by_r²SCAN+rVV10_at_250_C": {"equation": "AcOH → C₂H₃O* + O* + H*, in which further bonds part too", "sort": "scission of its O–H bond", "lengths_at_its_top_Å": {"O–H, parting": 1.26}, "bader_charge_of_the_gas's_atoms_at_its_end_e": -2.68, "reaction_energy_eV": {"r²SCAN+rVV10": -4.46, "rev-vdW-DF2": -4.04, "optB88-vdW": -4.04, "spread": "0.42 eV (9%)"}, "vibrations": "calculated", "log10_prefactor_per_second_at_250_C": 13.1, "notes_on_the_results": {"doubts": ["Bonds other than its own changed too, and the energies include that."]}}, "other_reactions": [{"equation": "AcOH → C₂H₃O₂* + H*, by C–H scission", "doubts": ["Some of these results are doubtful; see the notes after them."], "r²SCAN+rVV10": {"reaction_energy_eV": -2.2}, "notes_on_the_results": {"doubts": ["Its reaction energy is that of a lower form of the product, to which no way was calculated."]}}], "notes_on_the_results": {"doubts": ["The bound molecule has a bond far longer than in the gas (C–O, by 20%), so it's only loosely called whole."]}}, "SiO₂": {"cell": "1.45 nm², 101 atoms before the gas, 1×1 k-points and 540 eV", "whole_molecule": {"held_by": "2 hydrogen bonds between its O and the face's H and 1 hydrogen bond between its H and the face's O", "shortest_distances_Å": {"its O to the face's H": 1.74, "its H to the face's O": 1.82}, "bader_charge_of_the_bound_molecule_e": 0.03, "binding_energy_eV": {"r²SCAN+rVV10": -1.1, "rev-vdW-DF2": -1.05, "optB88-vdW": -1.18, "HSE06-D3(BJ)": -1.12, "ωB97M-V": -1.06, "spread": "0.13 eV (12%)"}, "vibrations": "calculated", "desorption": {"log10_prefactor_per_second_at_250_C": 17.8, "log10_rate_constant_per_second": {"r²SCAN+rVV10": [5.9, 8.2, 9.7], "rev-vdW-DF2": [6.5, 8.7, 10.1], "optB88-vdW": [4.9, 7.4, 9.0], "HSE06-D3(BJ)": [5.7, 8.0, 9.6], "ωB97M-V": [6.4, 8.6, 10.0], "spread": [1.6, 1.3, 1.1]}}}, "fastest_reaction_by_r²SCAN+rVV10_at_250_C": {"equation": "OH* + AcOH → OAc* + H₂O", "sort": "condensation of its O–H with the face's O–H group", "lengths_at_its_top_Å": {"O–H, parting": 1.17, "Si–O, parting": 1.78, "H–O, forming": 1.22, "Si–O, forming": 1.84}, "reaction_energy_with_the_by_product_in_the_gas_eV": {"r²SCAN+rVV10": 0.02, "rev-vdW-DF2": 0.08, "optB88-vdW": -0.01, "HSE06-D3(BJ)": 0.03, "ωB97M-V": -0.02, "spread": "0.10 eV"}, "the_same_with_the_product_settled_to_a_lower_form_which_the_rates_do_not_use_eV": {"r²SCAN+rVV10": -0.14, "rev-vdW-DF2": -0.14, "optB88-vdW": -0.2, "HSE06-D3(BJ)": -0.17, "ωB97M-V": -0.16, "spread": "0.06 eV (43%)"}, "desorption_barrier_of_the_by_product_eV": {"r²SCAN+rVV10": 0.55, "rev-vdW-DF2": 0.53, "optB88-vdW": 0.59, "HSE06-D3(BJ)": 0.54, "ωB97M-V": 0.48, "spread": "0.11 eV (20%)"}, "vibrations": "calculated", "log10_prefactor_per_second_at_250_C": 12.2}, "other_reactions": [{"equation": "AcOH → OAc* + H*, by O–H scission, opening one of the face's Si–O bonds", "doubts": ["Its top is the highest structure on the lowest way through all that DFT's search calculated, and may be no true saddle.", "Some of these results are doubtful; see the notes after them."], "r²SCAN+rVV10": {"reaction_energy_eV": -0.92}, "notes_on_the_results": {"doubts": ["At 250 °C its product mostly falls back.", "Its top has no imaginary vibration among the atoms that were moved, so it's very flat, or needs more of the face to move."]}}]}}, "inhibitor_layers": {"Mo(110)": {"form": "a layer of C₂H₃O and O from AcOH, held by C–Mo and O–Mo bonds (AcOH → C₂H₃O* + O* + ½ H₂)", "doubts": ["Some of these results are doubtful; see the notes after them."], "molecules_in_the_cell": 6, "molecules_per_nm2": 3.9, "height_Å": 3.7, "bonds_to_the_face_of_its_largest_fragment": {"C–Mo": {"for_each_molecule": 2.8, "mean_Å": 2.27}, "O–Mo": {"for_each_molecule": 2.7, "mean_Å": 2.21}}, "share_of_the_face_hidden_from_above": 0.85, "widest_opening_from_above_Å": 1.7, "widest_opening_with_one_missing_Å": 2.7, "energy_of_adding_the_first_eV": {"r²SCAN+rVV10": -3.98, "rev-vdW-DF2": -3.7, "optB88-vdW": -3.73, "spread": "0.28 eV (7%)"}, "loss_by_heat": {"equation": "C₂H₃O* → CH₃* + CO*", "doubts": ["An acid's layer on a metal may also decompose by C–O or C–H scission, which wasn't searched, and so may go far sooner than this.", "Some of these results are doubtful; see the notes after them."], "vibrations": "calculated and estimated", "notes_on_the_results": {"doubts": ["By r²SCAN+rVV10 at 250 °C its product mostly falls back, so its rate of crossing is an upper limit on its decomposing by this path.", "In C₂H₃O* → CH₃* + CO* nothing was followed to the gas. Its products lie where the path ended, which may be far above their lowest places. So the molecule may decompose nearly as fast as it crosses that top."]}}, "loss_by_H₂": {"equation": "C₂H₃O* + H₂ → C₂H₄O + H*", "doubts": ["Some of these results are doubtful; see the notes after them."], "note": "In r²SCAN+rVV10 its top is crossed far faster than this, and the rate is set by the escape of what leaves.", "vibrations": "calculated", "notes_on_the_results": {"doubts": ["The layer is crowded, in that its weakest molecule gains 1.1 eV less than a lone one in r²SCAN+rVV10. Any one molecule's loss can relieve that, so a fast loss may only thin the layer."]}}, "notes_on_the_results": {"doubts": ["A lone molecule's first product reacted further as DFT relaxed it, and the layer is of what it became. In a crowded layer that might not happen."]}}, "SiO₂": {"form": "a layer of C₂H₃O₂ from AcOH, held by O–Si bonds, in place of some of the face's OH (AcOH + OH* → C₂H₃O₂* + H₂O)", "molecules_in_the_cell": 5, "molecules_per_nm2": 3.4, "height_Å": 2.2, "bonds_to_the_face": {"O–Si": {"for_each_molecule": 1.0, "mean_Å": 1.65}}, "hydrogen_bonds": {"the face's O–H to its O": {"for_each_molecule": 0.2, "mean_Å": 1.73}}, "share_of_the_face_hidden_from_above": 0.6, "widest_opening_from_above_Å": 4.5, "widest_opening_with_one_missing_Å": 7.0, "face's_protons_left_in_the_cell": {"O–H": 1}, "energy_of_adding_the_first_eV": {"r²SCAN+rVV10": -0.14, "rev-vdW-DF2": -0.14, "optB88-vdW": -0.2, "HSE06-D3(BJ)": -0.17, "ωB97M-V": -0.16, "spread": "0.06 eV (43%)"}, "loss_by_heat": {"equation": "C₂H₃O₂* + H* → AcOH", "doubts": ["Some of these results are doubtful; see the notes after them."], "reaction_energy_with_the_by_product_in_the_gas_eV": {"r²SCAN+rVV10": 1.58, "rev-vdW-DF2": 1.35, "optB88-vdW": 1.54, "HSE06-D3(BJ)": 1.57, "ωB97M-V": 1.6, "spread": "0.25 eV (16%)"}, "vibrations": "calculated", "notes_on_the_results": {"doubts": ["The step C₂H₃O₂* + H* → AcOH uses up a cell's 1 remaining acidic H, so by itself it can take at most 1 of its 5 molecules, and only thins the layer.", "The layer is crowded, in that its weakest molecule gains 0.3 eV less than a lone one in r²SCAN+rVV10. Any one molecule's loss can relieve that, so a fast loss may only thin the layer."]}}, "loss_by_H₂": {"equation": "C₂H₃O₂* + H₂ → AcOH + H*", "doubts": ["Some of these results are doubtful; see the notes after them."], "vibrations": "calculated", "notes_on_the_results": {"doubts": ["The layer is crowded, in that its weakest molecule gains 0.3 eV less than a lone one in r²SCAN+rVV10. Any one molecule's loss can relieve that, so a fast loss may only thin the layer."]}}}}, "precursor_on_a_full_layer": {"Mo(110)": {"note": "These take the layer as given, though r²SCAN+rVV10 doesn't show it to stay at 250 or 350 °C.", "cell": "1.54 nm², with 130 atoms in the slab and its layer, 2×2 k-points and a cutoff of 540 eV", "doubts": ["Some of these results are doubtful; see the notes after them."], "whole_molecule": {"held_by": "no bond or hydrogen bond, going by distances", "shortest_distances_Å": {"its C to the face's Mo": 2.92}, "height_of_its_Ru_above_the_undisturbed_layer's_highest_heavy_atom_Å": 1.9, "bader_charge_of_the_bound_molecule_e": -0.02, "binding_energy_eV": {"r²SCAN+rVV10": -0.52, "rev-vdW-DF2": -0.39, "optB88-vdW": -0.63, "spread": "0.24 eV (46%)"}, "vibrations": "estimated", "desorption": {"log10_rate_constant_per_second": {"r²SCAN+rVV10": [12.7, "at once", "at once"], "rev-vdW-DF2": ["at once", "at once", "at once"], "optB88-vdW": [11.4, 12.6, "at once"]}}}, "fastest_reaction_by_r²SCAN+rVV10_at_250_C": {"equation": "Ru(tmm)(CO)₃ → C₇H₅O₃Ru* + H*, by C–H scission", "doubts": ["Some of these results are doubtful; see the notes after them."], "sort": "scission of one of its C–H bonds", "lengths_at_its_top_Å": {"C–H, parting": 1.54}, "reaction_energy_eV": {"r²SCAN+rVV10": -0.18, "rev-vdW-DF2": 0.01, "optB88-vdW": -0.04, "spread": "0.19 eV (106%)"}, "vibrations": "estimated", "log10_prefactor_per_second_at_250_C": 11.9, "notes_on_the_results": {"doubts": ["By r²SCAN+rVV10 at 250 °C its H could return within a second, so its rate holds only if that H is carried off.", "Its saddle wasn't followed down to the reactants and the products.", "The search moved inhibitors by up to 3.3 Å across the face, and the energies include that. No barrier to those moves was calculated, so the layer may block more than this shows."]}}, "notes_on_the_results": {"doubts": ["The search moved inhibitors by up to 3.2 Å across the face, and the energies include that. No barrier to those moves was calculated, so the layer may block more than this shows."]}}, "SiO₂": {"note": "These take the layer as given, though r²SCAN+rVV10 doesn't show it to stay at 150 or 250 or 350 °C.", "cell": "1.45 nm², with 126 atoms in the slab and its layer, 1×1 k-points and a cutoff of 540 eV", "whole_molecule": {"held_by": "no bond or hydrogen bond, going by distances", "shortest_distances_Å": {"its C to an inhibitor's O": 3.03}, "height_of_its_Ru_above_the_undisturbed_layer's_highest_heavy_atom_Å": 0.7, "bader_charge_of_the_bound_molecule_e": 0.01, "binding_energy_eV": {"r²SCAN+rVV10": -0.61, "rev-vdW-DF2": -0.54, "optB88-vdW": -0.8, "HSE06-D3(BJ)": -0.64, "ωB97M-V": -0.66, "spread": "0.26 eV (43%)"}, "vibrations": "estimated", "desorption": {"log10_prefactor_per_second_at_250_C": 17.6, "log10_rate_constant_per_second": {"r²SCAN+rVV10": [11.6, 12.8, "at once"], "rev-vdW-DF2": [12.5, "at once", "at once"], "optB88-vdW": [9.4, 12.0], "HSE06-D3(BJ)": [11.2, 12.4, "at once"], "ωB97M-V": [12.3, "at once"]}}}, "fastest_reaction_by_r²SCAN+rVV10_at_250_C": {"equation": "[C₂H₃O₂]* + Ru(tmm)(CO)₃ → [C₂H₃O₂]Ru(tmm)(CO)₂* + CO, where the inhibitor's group is in square brackets", "doubts": ["Some of these results are doubtful; see the notes after them."], "sort": "an attack at a lone pair of the inhibitor's O", "lengths_at_its_top_Å": {"Ru–C, parting": 2.78, "Ru–O, forming": 2.63}, "reaction_energy_with_the_by_product_in_the_gas_eV": {"r²SCAN+rVV10": 0.91, "rev-vdW-DF2": 0.96, "optB88-vdW": 0.74, "HSE06-D3(BJ)": 0.88, "ωB97M-V": 0.65, "spread": "0.31 eV (34%)"}, "desorption_barrier_of_the_by_product_eV": {"r²SCAN+rVV10": 0.15, "rev-vdW-DF2": 0.15, "optB88-vdW": 0.23, "HSE06-D3(BJ)": 0.18, "ωB97M-V": 0.17, "spread": "0.08 eV (53%)"}, "vibrations": "estimated", "log10_prefactor_per_second_at_250_C": 13.5, "notes_on_the_results": {"doubts": ["Its saddle wasn't followed down to the reactants and the products."]}}, "other_reactions": [{"equation": "O–H* + Ru(tmm)(CO)₃ → O–Ru(CO)₃(tmm·H)*", "doubts": ["Some of these results are doubtful; see the notes after them."], "notes_on_the_results": {"doubts": ["At 250 °C its product mostly falls back.", "Its saddle wasn't followed down to the reactants and the products.", "Other bonds changed too, or an inhibitor was pushed up, and the energies include that."]}}]}}, "precursor_on_a_layer_with_one_molecule_missing": {"Mo(110)": {"note": "These take the layer as given, though r²SCAN+rVV10 doesn't show it to stay at 250 or 350 °C.", "cell": "1.54 nm², with 123 atoms in the slab and its layer, 2×2 k-points and a cutoff of 540 eV", "doubts": ["Some of these results are doubtful; see the notes after them."], "whole_molecule": {"held_by": "no bond or hydrogen bond, going by distances", "shortest_distances_Å": {"its C to the face's Mo": 3.3}, "height_of_its_Ru_above_the_undisturbed_layer's_highest_heavy_atom_Å": 2.2, "bader_charge_of_the_bound_molecule_e": -0.01, "binding_energy_eV": {"r²SCAN+rVV10": -0.78, "rev-vdW-DF2": -0.64, "optB88-vdW": -0.83, "spread": "0.19 eV (24%)"}, "vibrations": "estimated", "desorption": {"log10_prefactor_per_second_at_250_C": 17.6, "log10_rate_constant_per_second": {"r²SCAN+rVV10": [9.6, 11.2, 12.2], "rev-vdW-DF2": [11.3, 12.5, "at once"], "optB88-vdW": [8.9, 10.6]}}}, "other_reactions": [{"equation": "Ru(tmm)(CO)₃ → C₇H₅O₃Ru* + H*, by C–H scission", "doubts": ["Its product was made from a whole precursor that had reached the metal, by moving one H atom, and no path to that form was searched.", "Some of these results are doubtful; see the notes after them."], "r²SCAN+rVV10": {"reaction_energy_eV": -0.87}, "notes_on_the_results": {"doubts": ["Its saddle wasn't followed down to the reactants and the products.", "The search took the layer to a lower form. Relaxed alone in r²SCAN+rVV10, it lies 0.14 eV lower for the reaction's top, and that energy counts from it. No barrier to the layer's change was calculated."]}}], "notes_on_the_results": {"doubts": ["The search took the layer to a lower form. Relaxed alone in r²SCAN+rVV10, it lies 0.14 eV lower for the bound precursor, and that energy counts from it. No barrier to the layer's change was calculated."]}}, "SiO₂": {"note": "These take the layer as given, though r²SCAN+rVV10 doesn't show it to stay at 150 or 250 or 350 °C.", "cell": "1.45 nm², with 121 atoms in the slab and its layer, 1×1 k-points and a cutoff of 540 eV", "whole_molecule": {"held_by": "no bond or hydrogen bond, going by distances", "shortest_distances_Å": {"its O to an inhibitor's C": 2.84}, "height_of_its_Ru_above_the_undisturbed_layer's_highest_heavy_atom_Å": 0.1, "bader_charge_of_the_bound_molecule_e": 0.0, "binding_energy_eV": {"r²SCAN+rVV10": -0.65, "rev-vdW-DF2": -0.53, "optB88-vdW": -0.79, "HSE06-D3(BJ)": -0.65, "ωB97M-V": -0.69, "spread": "0.26 eV (40%)"}, "vibrations": "estimated", "desorption": {"log10_prefactor_per_second_at_250_C": 17.6, "log10_rate_constant_per_second": {"r²SCAN+rVV10": [11.2, 12.4, "at once"], "rev-vdW-DF2": [12.6, "at once", "at once"], "optB88-vdW": [9.5, 11.0, 12.1], "HSE06-D3(BJ)": [11.1, 12.4, "at once"], "ωB97M-V": [10.6, 12.0, 12.9], "spread": [3.1, null, null]}}}, "fastest_reaction_by_r²SCAN+rVV10_at_250_C": {"equation": "O–H* + Ru(tmm)(CO)₃ → O–Ru(CO)₃(tmm·H)*", "doubts": ["Some of these results are doubtful; see the notes after them."], "sort": "addition of the face's O–H to its tmm ligand and its Ru", "lengths_at_its_top_Å": {"O–H, parting": 1.6, "H–C, forming": 1.23, "Ru–O, forming": 2.99}, "reaction_energy_eV": {"rev-vdW-DF2": -0.29, "optB88-vdW": -0.68, "HSE06-D3(BJ)": -0.39, "ωB97M-V": -0.5}, "vibrations": "calculated and estimated", "log10_prefactor_per_second_at_250_C": 12.5, "notes_on_the_results": {"doubts": ["By r²SCAN+rVV10 at 250 °C its product mostly falls back, so its rate rests on the assumed further step, and would be higher if that is quicker."]}}, "other_reactions": [{"equation": "Ru(tmm)(CO)₃ → Ru(tmm)(CO)₂* + CO", "r²SCAN+rVV10": {"reaction_energy_with_the_by_product_in_the_gas_eV": 1.31}}, {"equation": "[C₂H₃O₂]* + Ru(tmm)(CO)₃ → [C₂H₃O₂]Ru(tmm)(CO)₂* + CO, where the inhibitor's group is in square brackets", "doubts": ["Some of these results are doubtful; see the notes after them."], "r²SCAN+rVV10": {"reaction_energy_with_the_by_product_in_the_gas_eV": 0.98}, "notes_on_the_results": {"doubts": ["Its saddle wasn't followed down to the reactants and the products."]}}]}}}